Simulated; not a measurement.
{"formula": "SrCO3", "space_group": "Pnma", "property": "the elastic constants, and the bulk, shear and Young's moduli, in a hybrid", "method": {"name": "small strains in a hybrid, starting from the crystal as relaxed in PBE0", "program": "dft", "run_in": "PBE0", "as_run": ["The DFT code strained the relaxed crystal in PBE0. Its stresses are corrected for a coarse k-mesh by runs of r²SCAN."], "by_quantity": ["bulk modulus: PBE0, Hill's mean"], "in_general": "The crystal is strained slightly along each independent direction, in the hybrid that relaxed it and its own magnetic order. Each cell's atoms are relaxed on a coarse k-mesh, and r²SCAN's change of stress on a fine one corrects for that, except in a magnetic or correlated insulator, or where a strain nearly closes r²SCAN's gap. The moduli are Hill's means at 0 K. The DFT code relaxes the crystal and each strained cell's atoms, and gives the stresses. Our own scripts combine them and fit the constants."}, "notes": ["The DFT code strained the relaxed crystal in PBE0. Its stresses are corrected for a coarse k-mesh by runs of r²SCAN."], "values": {"bulk_modulus_in_GPa": 61, "shear_modulus_in_GPa": 32, "Young's_modulus_in_GPa": 81}, "structure": {"cell": {"a": 6.077, "b": 5.11, "c": 8.431}, "sites": [["Sr", "4c", 0.2439, 0.25, 0.0838], ["C", "4c", 0.0828, 0.25, 0.7419], ["O", "4c", 0.0911, 0.25, 0.5903], ["O", "8d", 0.084, 0.033, 0.8182]], "relaxed_in": "PBE0", "starting_structure": "a measured one from the Crystallography Open Database"}, "notes_on_the_results": {"notes": ["Elastic constants in GPa (atoms relaxed under strains of about 1%, x along a and y in the plane of a and b): C₁₁ = 75.2, C₁₂ = 31.3, C₁₃ = 40.5, C₂₂ = 146, C₂₃ = 52.4, C₃₃ = 104, C₄₄ = 35.8, C₅₅ = 33.9, C₆₆ = 25.6.", "A polycrystal, by Hill's mean: bulk modulus 61.1 GPa, shear modulus 31.5 GPa, Young's modulus 80.7 GPa, Poisson's ratio 0.28.", "Held at the hybrid's lattice and not its own, and with its atoms relaxed, r²SCAN gives a bulk modulus of 62.0 GPa and a shear modulus of 31.9 GPa."]}, "run_times": {"this_calculation": ["r²SCAN relaxation in a fixed cell for the elastic constants, 7 runs (20 atoms, 72 k-points): from 8 s to 23 s (both of those: 5 steps) on 16 vCPUs, summing to 1.7 min.", "PBE0 relaxation in a fixed cell for the elastic constants, 6 runs (20 atoms, 18 k-points): from 13 s to 23 s (both of those: 3 steps) on 16 vCPUs, summing to 99 s.", "r²SCAN single point for the elastic constants, 12 runs (20 atoms): from 5 s (18 k-points) to 10 s (72 k-points) on 4 vCPUs (AMD EPYC), summing to 86 s.", "Together these used 60 vCPU-minutes."]}}